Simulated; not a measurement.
{"formula": "Mg3Al2Si3O12", "space_group": "Ia-3d", "property": "point defect", "of": {"defect": "Be on Al's site"}, "method": {"name": "r²SCAN supercell at one k-point, searched from several starting structures in PBEsol, corrected for its size, and set against HSE06's band edges", "program": "VASP 6.6.1, with our DFT code for the band edges and the permittivity, and pydefect 0.10.1 for the correction", "known_error": "Twenty-four acceptors' levels were 0.26 eV from measured ones on average, and mostly too deep, and localised holes were up to 0.8 eV too deep; formation energies were 0.5 eV off for Schottky and Frenkel pairs, nearly all in halides, and a like calculation of neutral oxygen vacancies was 0.8 eV off."}, "notes": ["Charges from +1 to −1 were calculated, in a supercell of 80 atoms whose images lie 9.9 Å apart. There, at one mean-value k-point, away from Γ, VASP relaxed eight defect structures with PBEsol, and then, with r²SCAN, the best at each charge that the defect held. A relaxation stops, often at its first step in the second functional, once it is predicted to gain under 4 meV more in the first or 8 meV in the second, and that gain is counted. One that runs out of steps may have up to 50 meV left. The size correction (after Kumagai and Oba) uses a static permittivity of 13.1.", "The remaining notes are on the crystal's structure and ground state.", "The gap in r²SCAN is typically 20 to 30% too narrow, by our tests."], "caution": "Some of these results are doubtful; see the notes after them.", "structure": {"cell": {"a": 11.449}, "sites": [["Mg", "24c", 0.125, 0, 0.25], ["Al", "16a", 0, 0, 0], ["Si", "24d", 0.375, 0, 0.25], ["O", "96h", 0.033, 0.5506, 0.3467]], "relaxed_in": "r²SCAN", "starting_structure": "a measured one from the Crystallography Open Database"}, "values": {"host_band_gap_eV": 7.05, "stable_charges": [0, -1], "further_charges_may_be_stable": true, "transition_levels": [{"charges": "0/-1", "above_valence_band_eV": 1.69, "below_conduction_band_eV": 5.37, "kind": "hole localised at the defect"}], "formation_energy_with_fermi_level_at_valence_band_top_eV": {"0": 3.38, "-1": 5.07}, "formation_energy_with_fermi_level_in_mid_gap_eV": 1.54, "growth_for_these_energies": {"favours_the_defect": "most", "chemical_potentials_from_elements_at_0_K_eV": {"Be": -5.08, "Al": -6.62}, "in_equilibrium_with": ["the phases into which the crystal would decompose, in its place", "O₂ gas at 1000 K and 1 bar", "solid MgAl₂O₄ from the Materials Project", "solid Al₂SiO₅ from the Materials Project", "solid MgSiO₃ from the Materials Project", "solid Mg₃BeAl₈O₁₆ from the Materials Project"]}, "unpaired_electrons": {"0": 1, "-1": 0}, "capture_of_a_carrier": {"charge_before": 0, "captures": "electron", "zero_phonon_line_eV": 5.37, "relaxation_energy_eV": 1.67, "mean_phonon_energy_meV": 74, "huang_rhys_factor": 22.5, "classical_barrier_to_nonradiative_capture_eV": 2.04, "emission_peak_if_radiative_eV": 3.7, "emission_width_at_300_K_eV": 0.88}}, "ground_state": {"method": "r²SCAN", "program": "our DFT code", "energy_above_hull_meV_per_atom": 17, "magnetic_order": "none"}, "notes_on_the_results": {"notes": ["Aligned by the mean electrostatic potential, HSE06's valence-band top lies 0.89 eV below r²SCAN's, and its conduction-band bottom 0.14 eV above r²SCAN's, whose gap is 6.03 eV with the supercell's settings. Unless it is said below, a deep level stays put while those edges move, so its depth changes by that edge's shift.", "At the level (0/−1) the hole is localised on a single O (one with 1 Be, 2 Mg and 1 Si neighbours). Its energy is taken from the orbital that it empties, in the distorted cell with that orbital filled, since r²SCAN would spread it out, and moves with the valence-band top from r²SCAN to HSE06. It isn't known whether the defect can turn positive, since no starting structure put a second hole into the first one's distortion.", "At a charge of −1, it has 6 O at 1.85 to 1.88 Å, where Al had 6 O at 1.89 Å. At a charge of 0 the defect has the localised hole. 67% of its orbital is on one O, with 18% on another O nearby. The first O's bond to Si, of 1.63 Å, lengthens by 0.03 Å, its bond to Be, of 1.88 Å, lengthens by 0.43 Å, and its 2 bonds to Mg, of 2.15 to 2.19 Å, lengthen by between 0.09 and 0.18 Å. The O moves 0.23 Å relative to those neighbours.", "These energies put the crystal 17 meV per atom above its competing phases of other formulas, which is within the functional's error, so it is taken as level with them, which narrows the chemical potentials' range or fixes them.", "At a charge of 0 the defect can capture an electron from the conduction-band bottom, which frees 5.37 eV. The atoms then move, by 2.3 amu^½ Å in mass-weighted distance, and give 1.67 eV to phonons, so the emission peaks at 3.70 eV. Of that relaxation, 0.53 eV is the correction for the cell's size, mostly for the ions' polarisation beyond it. The motion and its forces are only those within the cell. By the forces that set off that motion, the phonons' mean energy is 74 meV, and so the Huang–Rhys factor is 22. That makes the band 0.83 eV wide at half its height in the cold, and 0.88 eV at 300 K. The two states' parabolas cross 2.0 eV up, which is the classical barrier to capture without light. Any error in HSE06's gap passes into these energies. Stiff modes rule the phonons' mean energy, so the Huang–Rhys factor is a lower bound. In our tests in GaN, this method's emission peaks were 0.15 to 0.9 eV too low.", "By this method a hole also traps itself in the perfect crystal, by 1.09 eV, so no more than the rest of its depth binds it to the defect.", "O₂ is taken as no richer than at 1000 K and 1 bar, and all else is at 0 K. With the Fermi level less than 1.98 eV below the conduction-band bottom its energy is below zero, so it would form until it had pushed the Fermi level back.", "Only the nearest neighbours are listed, so longer bonds may be left out. HSE06 often makes so wide a gap too narrow, by a few tenths of an eV or, in the widest, by over 2 eV, so levels may lie further from one edge or both than is given, and one just inside the true gap may be missed. The edges' error also passes into the formation energies of charged states, and of those with a shallow or localised carrier."]}, "run_times": {"this_property": ["Our DFT code, r²SCAN single point (80 atoms, 3×3×3 k-mesh): 8 s on 16 vCPUs (AMD EPYC).", "Our DFT code, HSE06 single point (80 atoms, 2×2×2 k-mesh): 2.9 min on 16 vCPUs (AMD EPYC).", "Our DFT code, r²SCAN single point with band energies (80 atoms, 3×3×3 k-mesh, bands at 4 k-points): 12 s on 16 vCPUs (AMD EPYC).", "Our DFT code, r²SCAN DFPT Γ-point phonons, permittivity and Born charges with their ground state (80 atoms, 3×3×3 k-mesh, further k-points of its own for the field's response): 2.5 min on 16 vCPUs (AMD EPYC).", "pydefect, finite-size charge corrections, 12 runs: 2 to 3 s each on 4 vCPUs (AMD EPYC), summing to 28 s.", "Its runs, timed or not, include those on the perfect crystal, and any on an element, but not those behind its hull of competing phases."]}}